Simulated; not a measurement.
{"formula": "Sr2AuAl3", "space_group": "Fmmm", "property": "relaxed structure and formation energy", "method": {"name": "r²SCAN", "program": "our DFT code", "known_error": "On alloys and other crystals with few anions or none in our tests, it missed measured formation enthalpies by 0.05 eV per atom and volumes by 1.5% on average. Its competing phases and elements may have used any of our builds. Put on one zero, their energies agreed within 0.13 meV per atom in nine of ten, but about one magnetic run in fifty ended in another state."}, "notes": ["A learned potential took the relaxation's first steps, and DFT finished it. No distortion of lower symmetry was looked for, except any that an order of spins or orbitals brings, so the crystal may be unstable against one.", "The values with spin–orbit coupling rest on a further run, with no atom moved. All the others leave it out. In our tests on six compounds, our DFT code and VASP differed by 0.01 eV per atom on average in the coupling's effect on the formation energy.", "The hull is built from a list of measured and predicted phases of these elements, in the same method. Most of those were relaxed by a learned potential and then loosely by DFT, which in a few left the potential's cell as it was.", "In our tests the cohesive energies of 22 transition metals missed by 0.4 eV per atom on average, and a compound carries its elements' errors in proportion.", "The states at the Fermi level are averaged over about 0.1 eV.", "A label such as Sr1 counts that element's sites, in the structure's order.", "The formation energy is relative to fcc Sr (ferromagnetic in r²SCAN, unlike the real metal; the moments lower that metal by about 8 meV per Sr atom), fcc Au and fcc Al.", "Our list of phases has no other structure of this formula, so none was compared."], "structure": {"cell": {"a": 8.872, "b": 9.139, "c": 15.811}, "sites": [["Sr", "8f", 0.25, 0.25, 0.25], ["Sr", "8g", 0.2414, 0, 0], ["Au", "8i", 0, 0, 0.1666], ["Al", "8i", 0, 0, 0.3313], ["Al", "16m", 0, 0.2493, 0.0847]], "relaxed_in": "r²SCAN", "before_relaxation": {"source": "a calculated one from the Alexandria database", "space_group": "Fmmm", "cell": {"a": 8.671, "b": 9.214, "c": 15.992}, "sites": [["Sr", "8f", 0.25, 0.25, 0.25], ["Sr", "8g", 0.2428, 0, 0], ["Au", "8i", 0, 0, 0.1675], ["Al", "8i", 0, 0, 0.3321], ["Al", "16m", 0, 0.2493, 0.0843]]}}, "values": {"formation_energy_eV_per_atom": -0.427, "energy_above_hull_meV_per_atom": 64, "cohesive_energy_eV_per_atom": 3.39, "band_gap_eV": 0.0, "states_at_fermi_level_per_eV_per_atom": 0.55, "unenhanced_sommerfeld_coefficient_mJ_per_K2_per_mol_of_atoms": 1.3, "density_g_per_cm3": 4.7, "volume_Å3_per_atom": 26.71, "magnetic_order": "none", "formation_energy_with_spin_orbit_eV_per_atom": -0.438, "band_gap_with_spin_orbit_eV": 0.0, "states_at_fermi_level_with_spin_orbit_per_eV_per_atom": 0.56, "dimensions_of_bonding": 3, "is_polar": false, "nearest_neighbours_Å": {"Au–Al": 2.6, "Sr–Au": 3.39, "Sr–Al": 3.4}, "neighbours": {"Sr1": "8 Al at 3.43 Å and 4 Au at 3.45 Å", "Sr2": "2 Au at 3.39 Å and 10 Al (4 at 3.40, 4 at 3.51 and 2 at 3.52 Å)", "Au": "3 Al (1 at 2.60 and 2 at 2.62 Å) and 6 Sr (2 at 3.39 and 4 at 3.45 Å)", "Al1": "1 Au at 2.60 Å, 2 Al at 2.65 Å and 6 Sr (4 at 3.43 and 2 at 3.52 Å)", "Al2": "1 Au at 2.62 Å, 2 Al at 2.65 and 2.68 Å and 6 Sr (2 at 3.40, 2 at 3.43 and 2 at 3.51 Å)"}, "lowest_mixture_of_other_formulas": [{"formula": "SrAl2", "space_group": "Imma", "share_of_atoms": 0.5, "formation_energy_eV_per_atom": -0.3, "structure_is_from": "the Materials Project"}, {"formula": "SrAuAl", "space_group": "P2_13", "share_of_atoms": 0.5, "formation_energy_eV_per_atom": -0.682, "structure_is_from": "Alexandria"}], "energy_above_that_mixture_meV_per_atom": 64}, "notes_on_the_results": {"notes": ["No lower state came from starting with parallel or opposed spins."]}, "run_times": {"relaxation_and_ground_state": ["The learned potential PET-MAD, first guess at the structure, which DFT may not use (12 atoms): 9 s on 4 vCPUs (AMD EPYC).", "Our DFT code, r²SCAN single point, 2 runs (12 atoms): 10 s (128 k-points, light settings) and 16 s (32 k-points, spin-polarised) on 4 vCPUs (AMD EPYC).", "Our DFT code, r²SCAN single point, 8 runs: from 8 s (12 atoms, 128 k-points, spin-polarised, light settings) to 22 s (24 atoms, 64 k-points, spin-polarised, light settings) on 16 vCPUs (AMD EPYC), summing to 99 s.", "Our DFT code, r²SCAN relaxation, 2 runs (12 atoms): 12 s (128 k-points, 5 steps) and 14 s (288 k-points, 3 steps) on 16 vCPUs (AMD EPYC).", "Our DFT code, r²SCAN single point with band energies (12 atoms, 147 k-points, bands at 137 k-points): 14 s on 16 vCPUs (AMD EPYC).", "Our DFT code, r²SCAN single point with density of states (12 atoms, 75 k-points, 600-point k-mesh for the density of states): 14 s on 16 vCPUs (AMD EPYC).", "Our DFT code, r²SCAN+SOC single point with density of states (12 atoms, 75 k-points, 600-point k-mesh for the density of states): 27 s on 16 vCPUs (AMD EPYC).", "Together these used 50 vCPU-minutes."]}}